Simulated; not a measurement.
{"step": "CF3CHO* → CF3CO* + H*", "covered_by": "N*, 4 in the cell, or 3.9 a nm²", "face": "Ir(111)", "about": "Part of a network of reactions for the thermal atomic layer deposition of Ir on itself. The slab was cut from the crystal at rev-vdW-DF2's lattice (a = 3.859 Å), and is 11.1 Å thick, with its lowest 67% of atoms held. In rev-vdW-DF2's tests of this slab with Cl, CO and an adatom, a finer k-mesh than the energies' moved an energy of adsorption by up to 0.02 eV (1.0%), a wider cell (where the site was the same) by 0.05 eV (2.3%), and more held layers by 0.06 eV (2.9%), where the percentages are of those energies' mean size.", "method": "Plane-wave PAW DFT in our DFT code. rev-vdW-DF2 made the structures and vibrations, from starts that learned potentials proposed, and r²SCAN+rVV10, optB88-vdW and RPBE are single points on those structures. optB88-vdW is close kin to rev-vdW-DF2, so their agreement shows little. RPBE has no dispersion, so it binds large fragments too weakly, to the slab and to each other. A star marks what is adsorbed. Energies are electronic, with no zero-point energy unless they say so. PET-MAD ran with D3 dispersion. The slab is Ir96, with its lowest 64 atoms held, in a cell of 1.03 nm² by 27.5 Å, with a dipole correction. Its k-mesh is 2×2 shifted for structures and 3×3 shifted for energies, which are extrapolated from a Gaussian smearing of 0.2 eV. Each energy had a search for lower electronic states. rev-vdW-DF2's also tested for a magnet, and the other methods have spin only where it found one. In a bond or a structure the slab's atoms are marked (s) and the layer's (l), and z is from the slab's highest atom under the layer alone. Atoms count as bonded within 1.22 times the sum of their covalent radii plus 0.1 Å, and hollows of different stacking aren't told apart. Wavenumbers are with the slab held still, so by the reduced mass the stretch of a bond to one of its atoms is too low, by up to about half where that atom is much the lighter. The layer is held still too, so the stretch of a heavy atom's bond to one of its light atoms can be several times too low. The layer's copies are spectators, and whatever the equation names is added to them. Every structure has that same count, which stay whole on the slab but are arranged anew, and its energy is taken against the layer alone, as its own search arranged it, which needn't be the lowest way. What is added can squeeze the spectators into the rest of a small cell, which can cost more than on a wide face at this coverage. Only a metal atom that is added, bare or in a complex, may bond to spectators, and not if one of its ligands is their like. Any other bond to one counts as another species, and so as another step. Whether such a layer would form, or last at a process's temperature, isn't tested here. Each reactant and product is at its lowest found, in a cell of its own with the whole layer.", "the_layer_alone_in_rev-vdW-DF2": {"copies_by_their_bonds": {"N to 3 Ir": 4}}, "search": "The learned potential PET-MAD began 18 scans and 40 guesses with the bonds half made, tried tops in 64 further arrangements of the spectators, and refined the lowest. DFT tried 3 of its lowest paths, and a lower one may exist. Moves between sites, of the spectators too, are taken to be faster than the step.", "known_errors": ["Against 15 barriers of small molecules on Ru, Rh, Ir and NiAl, derived from measurements (three are those of functionals that match molecular beams, one of them RPBE), the mean absolute error was 0.41 eV (46% of the mean size) in rev-vdW-DF2, 0.50 (55%) in r²SCAN+rVV10, 0.35 (39%) in optB88-vdW and 0.16 (18%) in RPBE. On average rev-vdW-DF2 put the 7 from the gas 0.56 eV (77%) too low, the 5 splittings on the surface 0.29 eV (31%) too low and the 3 recombinations 0.28 eV (22%) too high. In rev-vdW-DF2, 29 differences between them of over 0.2 eV (0.87 on average) were 58% off, and 86% had the right sign. So rev-vdW-DF2 missed our pass mark (0.2 eV and 25%, with differences under 50% off and 85% right in sign). RPBE met it. Trends between faces are barely tested. No measured case had a halogen, a precursor or a large ligand, or was on Mo or a silicide.", "That check is of clean faces. Among spectators only two values were checked, water's binding among O on Ru and CO's barrier to burning among O on Rh (with 0.44 of a layer, against the measured 0.5), and the mean absolute error was 0.18 eV (20% of the mean size) in rev-vdW-DF2, 0.33 (37%) in r²SCAN+rVV10, 0.18 (21%) in optB88-vdW and 0.27 (30%) in RPBE. These are too few for a pass.", "A lower arrangement may exist. A fragment that is no step's reactant has seldom had such a start.", "Of 161 random states and tops on covered faces, a search twice as long from another seed found one lower by over 0.1 eV for 29 (18%), by 1.12 eV at most, and only a higher one for 25. It found one for 1 of the 2 that had none.", "In 14 random cases with no spin in the narrower cells, VASP's r²SCAN+rVV10 gave the saddles' heights over their two ends within 0.008 eV of this program's on average (1.0% of their mean size), and 0.04 eV at worst."], "outcome": "The top is a saddle that was converged on DFT's forces, with a negative curvature along its mode. DFT relaxations from its two sides gave the structures before and after it. Those could stop at 0.05 eV/Å, so either may be a shelf and no true minimum.", "top_above_the_reactants_eV": {"covered": {"rev-vdW-DF2": 0.15, "r²SCAN+rVV10": 0.12, "optB88-vdW": 0.22, "RPBE": 0.16, "range": "0.10 eV, 62% of their mean size (0.10 eV without RPBE)"}, "clean": {"rev-vdW-DF2": 0.18, "r²SCAN+rVV10": 0.22, "optB88-vdW": 0.22, "RPBE": 0.09}}, "top_above_the_free_molecule_eV": {"covered": {"rev-vdW-DF2": -0.63, "r²SCAN+rVV10": -0.99, "optB88-vdW": -0.58, "RPBE": 0.48, "range": "1.47 eV, 219% of their mean size (0.41 eV without RPBE)", "signs": "differ, but only by RPBE's"}, "clean": {"rev-vdW-DF2": -0.95, "r²SCAN+rVV10": -1.28, "optB88-vdW": -0.93, "RPBE": 0.07}}, "top_above_the_products_eV": {"covered": {"rev-vdW-DF2": 0.63, "r²SCAN+rVV10": 0.67, "optB88-vdW": 0.68, "RPBE": 0.72, "range": "0.09 eV, 13% of their mean size (0.05 eV without RPBE)"}, "clean": {"rev-vdW-DF2": 0.71, "r²SCAN+rVV10": 0.8, "optB88-vdW": 0.72, "RPBE": 0.79}}, "reaction_energy_eV": {"covered": {"rev-vdW-DF2": -0.49, "r²SCAN+rVV10": -0.55, "optB88-vdW": -0.46, "RPBE": -0.56, "range": "0.10 eV, 19% of their mean size (0.09 eV without RPBE)", "signs": "agree"}, "clean": {"rev-vdW-DF2": -0.53, "r²SCAN+rVV10": -0.58, "optB88-vdW": -0.51, "RPBE": -0.7}}, "rise_of_the_top_from_the_clean_face_eV": {"rev-vdW-DF2": 0.33, "r²SCAN+rVV10": 0.29, "optB88-vdW": 0.35, "RPBE": 0.42, "range": "0.13 eV, 37% of their mean size (0.06 eV without RPBE)", "signs": "agree"}, "rates": {"about": "By transition-state theory, at kT/h over the highest in free energy of the top and the two sides, with no tunnelling, diffusion or count of equivalent paths. Where two fragments meet, a constant is per site, and is to be multiplied by both coverages. The adsorbate's atoms vibrate harmonically on a rigid slab, with imaginary modes and those under 50 cm⁻¹ raised to that, which understates the entropy of what is loosely bound. They leave out the layer's own vibrations and the entropy of its arrangements.", "°C": [200, 300, 400], "forward": {"rev-vdW-DF2_zero_point_change_to_the_top_eV": -0.12, "rev-vdW-DF2_prefactor_over_the_top_at_300_°C_per_s": "2.7e+12", "log10_rate_constant_per_s": {"rev-vdW-DF2": [12.1, 12.2, 12.2], "r²SCAN+rVV10": [12.4, 12.4, 12.5], "optB88-vdW": [11.3, 11.5, 11.7], "RPBE": [11.9, 12.0, 12.1], "range": [1.1, 0.9, 0.8], "range_without_RPBE": [1.1, 0.9, 0.8]}}, "backward": {"rev-vdW-DF2_zero_point_change_to_the_top_eV": -0.03, "rev-vdW-DF2_prefactor_over_the_top_at_300_°C_per_s": "1.7e+12", "log10_rate_constant_per_s": {"rev-vdW-DF2": [5.8, 6.9, 7.7], "r²SCAN+rVV10": [5.4, 6.6, 7.5], "optB88-vdW": [5.3, 6.5, 7.4], "RPBE": [4.8, 6.1, 7.0], "range": [1.0, 0.8, 0.7], "range_without_RPBE": [0.5, 0.4, 0.3]}}, "from_the_gas": {"about": "Of an ideal gas that is trapped at every collision, and then either leaves or takes this step, on 15 sites a nm². It assumes a free way to where the path begins, which may be a ready hole in the layer, so the real chance may be orders of magnitude lower.", "collisions_per_site_and_s_at_10_Pa": [8200.0, 7400.0, 6800.0], "log10_chance_per_collision_if_the_way_in_is_free": {"rev-vdW-DF2": [0.0, -0.2, -0.7], "r²SCAN+rVV10": [0.0, 0.0, 0.0], "optB88-vdW": [-0.1, -0.4, -1.0], "RPBE": [-10.5, -9.6, -8.9], "range": [10.5, 9.6, 8.9], "range_without_RPBE": [0.1, 0.4, 1.0]}}}, "in_rev-vdW-DF2": {"apart": {"CF3CHO*": "O to 1 Ir; C to 1 Ir", "H*": "H to 1 Ir", "CF3CO*": "O to 1 Ir; C to 1 Ir"}, "along_the_path": {"before": {"eV_against_the_top_on_the_structures_mesh": -0.14, "parting_C2–H3_Å": 1.11, "bonded": "O to 1 Ir; C to 1 Ir"}, "top": {"eV_against_the_top_on_the_structures_mesh": 0.0, "parting_C2–H3_Å": 1.34, "bonded": "O to 1 Ir; C to 1 Ir; H to 1 Ir"}, "after": {"eV_against_the_top_on_the_structures_mesh": -0.58, "parting_C2–H3_Å": 2.69, "bonded": "O to 1 Ir; C to 1 Ir; H to 1 Ir"}}, "at_the_top": {"bonds_to_the_slab_Å": {"O1–Ir(s)": [2.06], "C2–Ir(s)": [2.11], "H3–Ir(s)": [1.77]}, "own_bonds_Å": {"O1–C2": 1.32, "C2–H3": 1.34, "C2–C4": 1.55, "C4–F5": 1.35, "C4–F6": 1.35, "C4–F7": 1.35}, "bader_charge_e": -0.47, "bader_charges_e": {"O1": -0.96, "C2": 0.57, "H3": -0.03, "C4": 1.8, "F5": -0.62, "F6": -0.63, "F7": -0.61}, "work_function_eV": {"the_layer_alone": 5.93, "with_it": 6.17}, "wavenumbers_cm-1": "75i 44 72 115 165 198 259 301 404 483 514 550 665 767 875 939 1109 1120 1143 1248 1539", "to_the_nearest_spectators_Å": ["F6–N(l) 3.19", "O1–N(l) 3.24", "O1–N(l) 3.66"], "structure_Å": "O1 0.00 0.00 1.92; C2 -0.13 1.30 1.80; H3 1.11 1.81 1.66; C4 -0.50 1.99 3.14; F5 -1.75 1.66 3.49; F6 -0.42 3.33 3.06; F7 0.34 1.58 4.12; Ir(s) 0.19 -0.49 -0.08; Ir(s) -1.15 1.88 0.04; Ir(s) 1.58 1.86 -0.05; N(l) 1.55 4.92 1.12; N(l) -2.43 -2.00 1.12; N(l) 2.91 -2.05 1.08"}}, "notes": ["On the clean face, the saddle's mode hardly changes the reacting C–H distance, so it's mainly another motion, such as a turn, a slide or an approach to the slab.", "In RPBE the reactant lies above the free molecule at this structure, so barriers and rates from that state mean little there."], "doubts": ["The barrier to getting through the layer from the gas has no estimate here, and may be what limits this step."], "run_times": ["a search for a fragment's layers with the learned potential PET-MAD (116 atoms): 1,474 s on 16 vCPUs (AMD EPYC).", "anneals by molecular dynamics, and relaxations with a learned potential, and not DFT (100 atoms): 90 s on one shared H100.", "relaxations with a learned potential, and not DFT (100 atoms): 1 s on one shared H100.", "rev-vdW-DF2 relaxation of a slab in our DFT code, 4 runs (100 atoms): 60 to 94 s each on 16 vCPUs (AMD EPYC).", "rev-vdW-DF2 single point on a slab in our DFT code, with a search for lower electronic states, 3 runs (100 to 107 atoms): 98 to 1,619 s each on 16 vCPUs (AMD EPYC, Intel Xeon).", "a search for a fragment's poses with the learned potential PET-MAD (103 atoms): 767 s on 16 vCPUs (AMD EPYC).", "a search for a step's saddles with the learned potential PET-MAD, 2 runs (103 to 107 atoms): 964 to 1,938 s each on 16 vCPUs (AMD EPYC, Intel Xeon).", "a search for a fragment's poses among spectators with the learned potential PET-MAD (107 atoms): 284 s on 16 vCPUs (AMD EPYC).", "rev-vdW-DF2 search for a saddle and its ends in our DFT code, with the learned potential PET-MAD choosing the steps (107 atoms): 2,096 s on 16 vCPUs (Intel Xeon).", "r²SCAN+rVV10 single point on a slab in our DFT code, with a search for lower electronic states, 2 runs (100 to 107 atoms): 194 to 248 s each on 16 vCPUs (AMD EPYC).", "optB88-vdW single point on a slab in our DFT code, with a search for lower electronic states, 2 runs (100 to 107 atoms): 56 to 112 s each on 16 vCPUs (AMD EPYC, Intel Xeon).", "RPBE single point on a slab in our DFT code, with a search for lower electronic states, 2 runs (100 to 107 atoms): 61 to 91 s each on 16 vCPUs (AMD EPYC).", "rev-vdW-DF2 force constants of an adsorbate by finite differences in our DFT code, 2 runs (107 atoms): 736 to 2,135 s each on 16 vCPUs (Intel Xeon)."]}